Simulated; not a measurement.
{"formula": "Na3TlAs2", "space_group": "Ibam", "property": "Bader charges", "method": {"name": "r²SCAN+rVV10, with Bader's analysis of the density", "program": "our DFT code", "known_error": "In our tests on over 100 crystals, our DFT code's and VASP's mean charges of an element differed by 0.01 e in the median, and by about 0.3 e at most, in perchlorates, where our DFT code's match a calculation with all the electrons."}, "notes": ["A Bader charge is not an oxidation state: in a salt it's usually smaller, and in an alloy it also counts how the atoms share the space.", "Our own script averages the atoms' charges, and gives any maximum of the density on a bond between two like atoms of a non-metal or metalloid to those atoms.", "The values leave out spin–orbit coupling.", "The remaining notes are on the crystal's structure and ground state.", "The gap in r²SCAN+rVV10 is typically 20 to 30% too narrow, by our tests."], "structure": {"cell": {"a": 6.755, "b": 13.457, "c": 7.458}, "sites": [["Na", "4a", 0, 0, 0.25], ["Na", "8g", 0, 0.2593, 0.25], ["Tl", "4d", 0.5, 0, 0], ["As", "8j", 0.2383, 0.132, 0]], "relaxed_in": "r²SCAN+rVV10", "starting_structure": "a calculated one from the Alexandria database"}, "values": {"mean_charges_e": {"Na": 0.81, "Tl": 0.16, "As": -1.3}, "mean_basin_volumes_Å3": {"Na": 10.8, "Tl": 37.0, "As": 50.0}}, "ground_state": {"method": "r²SCAN+rVV10", "program": "our DFT code", "energy_above_hull_meV_per_atom": 55, "magnetic_order": "none"}, "notes_on_the_results": {"notes": ["The remaining notes are on the crystal's structure and ground state.", "Another structure of this formula, one built by analogy with a form of Na₃AlAs₂, in space group Ibam too but with its atoms arranged differently, lies 7 meV per atom below the crystal."]}, "run_times": {"this_property": ["Our DFT code, r²SCAN+rVV10 single point with Bader charges (12 atoms, 135 k-points): 37 s on 4 vCPUs (Intel Xeon)."]}}